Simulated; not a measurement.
{"series": "A metal's adatom takes a ligand from the terrace and desorbs (the metal and its face: W on W(110); the element that it takes: I; its other ligands, which are O atoms: 0; the atoms of that element on the cell's terrace: 4)", "what_changes": "the atoms of that element that it already has", "about": "These values are gathered from the members' own records, and the series may have further members that aren't given here. A pair of members is compared in the methods that have both. The methods disagree on it if two put it in opposite orders, each by more than any stated margin, and it's otherwise too close to tell if one is within that margin. Signs are counted likewise. A percentage is null where the mean size is within the margin. Agreement between methods doesn't show that they're right.", "quantities": [{"quantity": "the barrier to the ligand's uptake, from the lowest earlier minimum, in eV", "methods_and_checks": ["Plane-wave PAW DFT on slabs in the DFT code, with no zero-point terms. A learned potential proposed the structures, r²SCAN+rVV10 converged them, and any other method is a single point on those. This sort of step hasn't been checked against measurements. In a related check of 14 measured bonds of H, O, Cl and I atoms to metals, r²SCAN+rVV10 overbound by a mean 12% (28% in the four with a halogen), where RPBE erred by 5%. RPBE has no dispersion term, so can put a state that dispersion binds, as it does a large adsorbed molecule, far too high. The methods' agreement is therefore also counted without it. Each member's path starts from just one arrangement. So a difference of several tenths of an eV, or as much as a barrier itself, may only reflect the side from which the ligand comes, or a missed path."], "members": [{"member": "1", "note": "Its own record lists a doubt. It counts from a form of the surface 0.14 eV below the prepared one.", "r²SCAN+rVV10": 0.26, "rev-vdW-DF2": 0.25, "RPBE": 0.44}, {"member": "2", "note": "Another ligand's bond also changes on the way, so the path isn't that of this uptake alone."}, {"member": "3", "note": "Its own record lists a doubt. One of its adsorbed product's ligands still sits in a hollow of the terrace. Its path ends 0.23 eV above the lowest adsorbed product found.", "r²SCAN+rVV10": 0.37, "rev-vdW-DF2": 0.3, "RPBE": 0.24}], "agreement": {"margin": 0.03, "all methods but RPBE": {"on_each_member's_sign": {"agree": 2, "disagree": 0}, "on_each_pair's_order": {"agree": 1, "disagree": 0}}, "all methods": {"on_each_member's_sign": {"agree": 2, "disagree": 0}, "on_each_pair's_order": {"agree": 0, "disagree": 1}}, "rev-vdW-DF2 against r²SCAN+rVV10": {"on_each_member's_sign": {"agree": 2, "disagree": 0}, "on_each_pair's_order": {"agree": 1, "disagree": 0}, "mean_difference": -0.04, "mean_absolute_difference_as_percent_of_the_mean_size": 12.7, "mean_absolute_difference_in_changes_between_members_as_percent_of_their_mean_size": 54.5}, "RPBE against r²SCAN+rVV10": {"on_each_member's_sign": {"agree": 2, "disagree": 0}, "on_each_pair's_order": {"agree": 0, "disagree": 1}, "mean_difference": 0.025, "mean_absolute_difference_as_percent_of_the_mean_size": 49.2, "mean_absolute_difference_in_changes_between_members_as_percent_of_their_mean_size": 281.8}}}, {"quantity": "the reaction energy of the ligand's uptake, to the lowest adsorbed product found, in eV", "methods_and_checks": ["Plane-wave PAW DFT on slabs in the DFT code, with no zero-point terms. A learned potential proposed the structures, r²SCAN+rVV10 converged them, and any other method is a single point on those. This sort of step hasn't been checked against measurements. In a related check of 14 measured bonds of H, O, Cl and I atoms to metals, r²SCAN+rVV10 overbound by a mean 12% (28% in the four with a halogen), where RPBE erred by 5%. RPBE has no dispersion term, so can put a state that dispersion binds, as it does a large adsorbed molecule, far too high. The methods' agreement is therefore also counted without it."], "members": [{"member": "1", "note": "Its own record lists a doubt. It counts from a form of the surface 0.14 eV below the prepared one.", "r²SCAN+rVV10": -0.04, "rev-vdW-DF2": -0.09, "RPBE": 0.07}, {"member": "2", "note": "Its own record lists a doubt.", "r²SCAN+rVV10": 0.54, "rev-vdW-DF2": 0.56, "RPBE": 0.65}, {"member": "3", "note": "Its own record lists a doubt. One of its adsorbed product's ligands still sits in a hollow of the terrace.", "r²SCAN+rVV10": 0.11, "rev-vdW-DF2": 0.05, "RPBE": 0.24}], "agreement": {"margin": 0.03, "all methods but RPBE": {"on_each_member's_sign": {"agree": 3, "disagree": 0}, "on_each_pair's_order": {"agree": 3, "disagree": 0}}, "all methods": {"on_each_member's_sign": {"agree": 2, "disagree": 1}, "on_each_pair's_order": {"agree": 3, "disagree": 0}}, "rev-vdW-DF2 against r²SCAN+rVV10": {"on_each_member's_sign": {"agree": 3, "disagree": 0}, "on_each_pair's_order": {"agree": 3, "disagree": 0}, "mean_difference": -0.03, "mean_absolute_difference_as_percent_of_the_mean_size": 18.8, "mean_absolute_difference_in_changes_between_members_as_percent_of_their_mean_size": 13.8}, "RPBE against r²SCAN+rVV10": {"on_each_member's_sign": {"agree": 2, "disagree": 1}, "on_each_pair's_order": {"agree": 3, "disagree": 0}, "mean_difference": 0.117, "mean_absolute_difference_as_percent_of_the_mean_size": 50.7, "mean_absolute_difference_in_changes_between_members_as_percent_of_their_mean_size": 3.4}}}, {"quantity": "the desorption energy of the lowest adsorbed product found, in eV", "methods_and_checks": ["Plane-wave PAW DFT on slabs in the DFT code, with no zero-point terms. A learned potential proposed the structures, r²SCAN+rVV10 converged them, and any other method is a single point on those. This sort of step hasn't been checked against measurements. In a related check of 14 measured bonds of H, O, Cl and I atoms to metals, r²SCAN+rVV10 overbound by a mean 12% (28% in the four with a halogen), where RPBE erred by 5%. RPBE has no dispersion term, so can put a state that dispersion binds, as it does a large adsorbed molecule, far too high. The methods' agreement is therefore also counted without it."], "members": [{"member": "1", "note": "Its own record lists a doubt.", "r²SCAN+rVV10": 7.48, "rev-vdW-DF2": 7.59, "RPBE": 5.73}, {"member": "2", "note": "Its own record lists a doubt.", "r²SCAN+rVV10": 6.9, "rev-vdW-DF2": 6.75, "RPBE": 4.26}, {"member": "3", "note": "Its own record lists a doubt. One of its adsorbed product's ligands still sits in a hollow of the terrace.", "r²SCAN+rVV10": 6.91, "rev-vdW-DF2": 6.61, "RPBE": 3.78}], "agreement": {"margin": 0.03, "all methods but RPBE": {"on_each_member's_sign": {"agree": 3, "disagree": 0}, "on_each_pair's_order": {"agree": 2, "disagree": 0, "too_close_to_tell": 1}}, "all methods": {"on_each_member's_sign": {"agree": 3, "disagree": 0}, "on_each_pair's_order": {"agree": 2, "disagree": 0, "too_close_to_tell": 1}}, "rev-vdW-DF2 against r²SCAN+rVV10": {"on_each_member's_sign": {"agree": 3, "disagree": 0}, "on_each_pair's_order": {"agree": 2, "disagree": 0, "too_close_to_tell": 1}, "mean_difference": -0.113, "mean_absolute_difference_as_percent_of_the_mean_size": 2.6, "mean_absolute_difference_in_changes_between_members_as_percent_of_their_mean_size": 70.7}, "RPBE against r²SCAN+rVV10": {"on_each_member's_sign": {"agree": 3, "disagree": 0}, "on_each_pair's_order": {"agree": 2, "disagree": 0, "too_close_to_tell": 1}, "mean_difference": -2.51, "mean_absolute_difference_as_percent_of_the_mean_size": 35.3, "mean_absolute_difference_in_changes_between_members_as_percent_of_their_mean_size": 237.9}}}, {"quantity": "the reaction energy, to the product in the gas, in eV", "methods_and_checks": ["Plane-wave PAW DFT on slabs in the DFT code, with no zero-point terms. A learned potential proposed the structures, r²SCAN+rVV10 converged them, and any other method is a single point on those. This sort of step hasn't been checked against measurements. In a related check of 14 measured bonds of H, O, Cl and I atoms to metals, r²SCAN+rVV10 overbound by a mean 12% (28% in the four with a halogen), where RPBE erred by 5%. RPBE has no dispersion term, so can put a state that dispersion binds, as it does a large adsorbed molecule, far too high. The methods' agreement is therefore also counted without it."], "members": [{"member": "1", "note": "Its own record lists a doubt. It counts from a form of the surface 0.14 eV below the prepared one.", "r²SCAN+rVV10": 7.45, "rev-vdW-DF2": 7.5, "RPBE": 5.8}, {"member": "2", "note": "Its own record lists a doubt.", "r²SCAN+rVV10": 7.44, "rev-vdW-DF2": 7.3, "RPBE": 4.91}, {"member": "3", "note": "Its own record lists a doubt. One of its adsorbed product's ligands still sits in a hollow of the terrace.", "r²SCAN+rVV10": 7.02, "rev-vdW-DF2": 6.66, "RPBE": 4.02}], "agreement": {"margin": 0.03, "all methods but RPBE": {"on_each_member's_sign": {"agree": 3, "disagree": 0}, "on_each_pair's_order": {"agree": 2, "disagree": 0, "too_close_to_tell": 1}}, "all methods": {"on_each_member's_sign": {"agree": 3, "disagree": 0}, "on_each_pair's_order": {"agree": 2, "disagree": 0, "too_close_to_tell": 1}}, "rev-vdW-DF2 against r²SCAN+rVV10": {"on_each_member's_sign": {"agree": 3, "disagree": 0}, "on_each_pair's_order": {"agree": 2, "disagree": 0, "too_close_to_tell": 1}, "mean_difference": -0.15, "mean_absolute_difference_as_percent_of_the_mean_size": 2.5, "mean_absolute_difference_in_changes_between_members_as_percent_of_their_mean_size": 95.3}, "RPBE against r²SCAN+rVV10": {"on_each_member's_sign": {"agree": 3, "disagree": 0}, "on_each_pair's_order": {"agree": 2, "disagree": 0, "too_close_to_tell": 1}, "mean_difference": -2.39, "mean_absolute_difference_as_percent_of_the_mean_size": 32.8, "mean_absolute_difference_in_changes_between_members_as_percent_of_their_mean_size": 314.0}}}]}